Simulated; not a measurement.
{"molecule": "RuOCl3", "what": "The cross section and rate for the ionisation of trichlorooxoruthenium by electrons, with its polarisability, in the gas", "formula": "Cl3ORu", "about": "Each species is calculated as one molecule in vacuum, in its lowest form found. Molecules are chosen to fill series, and some have never been made.", "series": ["The ions of MOCl3, in the gas", "The ions of Ru(O)X3, in the gas", "The ions of RuOClₙ, in the gas"], "method": {"structure": "The lowest form found of the neutral, a doublet, from starts that the learned potential OrbMol-v2 proposed. It was relaxed in ωB97X-D3(BJ), in PySCF.", "cross_section": "The binary-encounter-Bethe (BEB) model of Kim and Rudd (Phys. Rev. A 50, 3954), a formula with no fitted constant, on the binding and kinetic energies of Hartree–Fock orbitals from PySCF 2.15.1. Those are in def2-TZVP. The level with the largest share (81%) of the orbital that ωB97X-D3(BJ)'s ion lacks is moved to ωB97M-V's vertical ionisation energy, as is any that lies above that, and the others keep Hartree–Fock's energies, which are often too deep. The rates depend strongly on those levels, so they're rougher than the peak. It's the total over all the ions that a collision gives, but leaves out excitation followed by autoionisation. Orbitals of like energies are listed together. Atoms beyond Ne have that basis uncontracted, and SBKJC core potentials, after Huo and Kim (Chem. Phys. Lett. 319, 576). Ionisation from those cores is left out.", "on_G₀W₀'s_levels": "The same sum, on ωB97X-D3(BJ)'s orbitals in that basis, with their binding energies from PySCF's G₀W₀ (density-fitted, by analytic continuation), and with no level moved. Each estimates a band of the photoelectron spectrum, without spin–orbit coupling, though beyond about 20 eV a real band often breaks up into satellites. Levels that DFT puts deeper than 40 eV only keep DFT's energies, and are marked so. A level's make-up is Löwdin's, in the free atoms' orbitals. Each spin has levels of its own, which only roughly stand for the ion's multiplets.", "dipole_and_polarisability": "ωB97M-V without its VV10 term, in PySCF, with all electrons in x2c-TZVPPall and diffuse functions. The polarisability is the electronic part alone, from the dipole in small static fields."}, "checks_against_measurements": ["On 1 measured peak cross section of a transition metal's compound, BEB on Hartree–Fock's levels is off by 0.30 Å² (2.0%), but that is too few to judge. BEB on G₀W₀'s levels is off by 9.7%.", "The rates, and the cross sections away from the peak, aren't checked.", "On 23 measured first photoelectron bands of transition metals' compounds (mostly closed shells), G₀W₀ is off by a mean of 0.25 eV (2.6%) and at most 0.7 eV, which passes the limit of 5% that was set beforehand. Their deeper levels aren't checked.", "On 16 measured polarisabilities (of hydrides, halides, three metallocenes and OsO4), ωB97M-V is off by a mean of 0.31 Å³ (3.6%), which passes the limit of 6% that was set beforehand, as do its trends. It had no case like this one, so this counts as unchecked."], "vertical_ionisation_energy_eV": {"ωB97M-V": 10.21, "PBE0-D3(BJ)": 9.87, "r²SCAN-D4": 9.48, "B2GP-PLYP-D3(BJ)": 9.7, "CCSD(T)": 9.9}, "Hartree–Fock_orbitals_[binding_eV,kinetic_eV,electrons]": [[12.0, 41.8, 1, "moved to the ionisation energy"], [12.2, 38.9, 1], [12.3, 30.2, 1], [12.3, 34.8, 1], [12.6, 26.6, 2], [13.0, 25.8, 1], [13.0, 31.3, 1], [13.4, 25.9, 2], [14.0, 25.4, 2], [14.4, 32.8, 1], [14.5, 27.6, 2], [15.1, 37.0, 2], [15.3, 28.9, 1], [16.9, 56.8, 1], [17.4, 51.1, 1], [17.4, 60.1, 1], [17.9, 54.0, 2], [18.6, 67.0, 1], [19.8, 70.3, 1], [20.5, 61.5, 1], [21.6, 64.7, 1], [29.5, 16.2, 2], [30.0, 16.0, 4], [35.3, 82.6, 1], [39.3, 88.0, 1], [65.6, 60.4, 5], [66.9, 59.6, 1], [93.4, 37.5, 2], [564.0, 794.6, 2]], "BEB_cross_section_Å²": {"12 eV": 0.0968, "15 eV": 1.15, "20 eV": 4.18, "30 eV": 8.65, "50 eV": 12.6, "70 eV": 13.6, "100 eV": 13.5, "200 eV": 10.9, "500 eV": 6.55, "1000 eV": 4.0}, "its_peak": {"eV": 80, "Å²": 13.7}, "BEB_rate_coefficient_for_Maxwellian_electrons_m³_per_s": {"kT = 2 eV": {"value": 1.7e-16, "with_the_methods'_highest_and_lowest_ionisation_energies": [1.7e-16, 1.9e-16]}, "kT = 3 eV": {"value": 1.8e-15, "with_the_methods'_highest_and_lowest_ionisation_energies": [1.8e-15, 1.9e-15]}, "kT = 5 eV": {"value": 1.4e-14, "with_the_methods'_highest_and_lowest_ionisation_energies": [1.4e-14, 1.5e-14]}, "kT = 10 eV": {"value": 8.4e-14, "with_the_methods'_highest_and_lowest_ionisation_energies": [8.4e-14, 8.6e-14]}}, "on_G₀W₀'s_levels": {"G₀W₀_levels_[binding_eV,kinetic_eV,electrons,make-up]": [[10.2, 52.1, 1, "58% Cl 3p, 37% Ru 4d"], [10.4, 53.2, 2, "56% Cl 3p, 33% Ru 4d"], [11.7, 26.4, 3, "97% Cl 3p"], [12.0, 27.9, 2, "92% Cl 3p"], [12.3, 27.8, 1, "92% Cl 3p"], [12.9, 28.5, 3, "84% Cl 3p"], [13.3, 35.3, 3, "69% Cl 3p, 26% O 2p"], [13.8, 26.4, 2, "86% Cl 3p"], [14.2, 37.2, 1, "59% Cl 3p, 32% Ru 4d"], [14.4, 45.9, 2, "60% Ru 4d, 38% Cl 3p"], [14.8, 45.0, 1, "51% Ru 4d, 43% Cl 3p"], [15.6, 53.9, 1, "45% Ru 4d, 41% O 2p"], [16.2, 54.2, 2, "44% Ru 4d, 40% O 2p"], [16.4, 59.2, 1, "50% Ru 4d, 43% O 2p"], [16.4, 67.7, 2, "48% O 2p, 36% Ru 4d"], [25.4, 16.3, 6, "91% Cl 3s"], [30.3, 86.1, 2, "83% O 2s"], [57.4, 60.7, 4, "99% Ru 4p", "DFT's"], [58.9, 59.8, 2, "96% Ru 4p", "DFT's"], [81.4, 37.6, 2, "97% Ru 4s", "DFT's"], [526.4, 793.9, 2, "100% O 1s", "DFT's"]], "BEB_cross_section_Å²": {"12 eV": 0.266, "15 eV": 2.04, "20 eV": 5.87, "30 eV": 11.0, "50 eV": 15.3, "70 eV": 16.2, "100 eV": 15.9, "200 eV": 12.7, "500 eV": 7.54, "1000 eV": 4.58}, "its_peak": {"eV": 76, "Å²": 16.3}, "BEB_rate_coefficient_for_Maxwellian_electrons_m³_per_s": {"kT = 2 eV": 2.9e-16, "kT = 3 eV": 2.8e-15, "kT = 5 eV": 2e-14, "kT = 10 eV": 1.1e-13}, "agreement": "Its first level, at 10.17 eV, is within 1% of ωB97M-V's vertical ionisation energy. Its peak is 19% above that on Hartree–Fock's levels, and its rate at kT = 3 eV is 55% above theirs."}, "in_ωB97M-V": {"dipole_moment_D": 1.05, "mean_polarisability_Å³": 13.1}, "atoms_in_ωB97X-D3(BJ)_Å": "Ru 0.000 0.000 0.000; O -0.025 0.916 1.333; Cl -0.828 -1.992 0.465; Cl -1.382 0.463 -1.637; Cl 1.926 -0.705 -0.774", "run_times": ["ωB97X-D3(BJ) relaxations of a neutral species, with its vibrations, and its single points in four functionals and with spin–orbit coupling, and its ions at that structure, its Hartree–Fock orbitals and its dipole in small fields, in PySCF (5 atoms): 1,807 s on 4 vCPUs (AMD EPYC).", "ωB97X-D3(BJ) single points of a neutral and its cation, with the neutral's Hartree–Fock orbitals and G0W0 levels, in PySCF (5 atoms): 136 s on 4 vCPUs (Intel Xeon)."]}